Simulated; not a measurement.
{"formula": "TiCu5Sn2", "space_group": "P4/mmm", "property": "electric field gradients and quadrupole couplings", "method": {"name": "r²SCAN", "program": "dft", "known_error": "In our tests on 74 crystals, 83 quadrupole couplings of various elements lay typically 10% from the measured ones, and within 25% four times in five, though small ones can be far off."}, "notes": ["The gradients are for atoms at rest. Vzz is the tensor's principal value of largest size. A coupling is the size of eQVzz/h, for the isotope's tabulated quadrupole moment Q (Stone, IAEA, INDC(NDS)-0833, 2021). A site's number counts its element's sites in the structure's order.", "Spin–orbit coupling is left out, which can move the gradients at and beside Sn. In our tests it moved some heavy elements' by next to nothing, and Bi's in Bi₂Se₃ by over half.", "The remaining notes are on the crystal's structure and ground state.", "r²SCAN puts grey tin, the reference for Sn, about 0.1 eV per atom too far below white tin, the metal (against the real difference in Mehl et al., arXiv:2010.07168). So a metal's formation energy can be about 0.1 eV too high for each Sn atom, as our fit to measured intermetallics also finds, with a wide scatter. That changes its energy above the hull only where elemental Sn is a competing phase."], "caution": "Some of these results are doubtful; see the notes after them.", "structure": {"cell": {"a": 4.138, "c": 6.833}, "sites": [["Ti", "1a", 0, 0, 0], ["Cu", "1d", 0.5, 0.5, 0.5], ["Cu", "4i", 0, 0.5, 0.2625], ["Sn", "1b", 0, 0, 0.5], ["Sn", "1c", 0.5, 0.5, 0]], "relaxed_in": "r²SCAN", "starting_structure": "a calculated one from the Open Quantum Materials Database"}, "values": {"sites": {"Ti": {"Vzz_1e21_V_per_m2": -0.33, "asymmetry": 0.0, "isotope": "49Ti", "quadrupole_coupling_size_MHz": 1.95, "highest_NQR_line_MHz": 0.418}, "Cu1": {"Vzz_1e21_V_per_m2": 1.03, "asymmetry": 0.0, "Vzz_axis": "along c", "isotope": "63Cu", "quadrupole_coupling_size_MHz": 5.47, "highest_NQR_line_MHz": 2.74}, "Cu2": {"Vzz_1e21_V_per_m2": 1.01, "asymmetry": 0.59, "Vzz_axis": "along c", "isotope": "63Cu", "quadrupole_coupling_size_MHz": 5.35, "highest_NQR_line_MHz": 2.83}, "Sn1": {"Vzz_1e21_V_per_m2": -2.36, "asymmetry": 0.0}, "Sn2": {"Vzz_1e21_V_per_m2": 15.3, "asymmetry": 0.0}}}, "ground_state": {"method": "r²SCAN", "program": "dft", "energy_above_hull_meV_per_atom": 72, "magnetic_order": "none"}, "notes_on_the_results": {"notes": ["By Löwdin's projections, Cu1's d orbitals hold 9.83 electrons, and dxy + dx²−y² − (dxz + dyz)/2 − dz² is −0.03, with z along the axis of Vzz; Cu2's d orbitals hold 9.76 electrons, and dxy + dx²−y² − (dxz + dyz)/2 − dz² is +0.02, with z along the axis of Vzz. These counts move charge from anions to cations, so they compare only between sites with like neighbours, and to about 0.03 electron. A positive imbalance makes Vzz more positive, but uneven p orbitals, which aren't counted, often outweigh it.", "At Ti, Sn1 and Sn2, a coarser mesh of k-points may change the gradient by up to a quarter, or by 0.04 × 10²¹ V/m² where it is small."]}, "run_times": {"this_property": ["r²SCAN single point with electric field gradients (8 atoms, 3,200 k-points): 20 s on 16 vCPUs (AMD EPYC).", "r²SCAN single point with electric field gradients (8 atoms, 1,536 k-points): 37 s on 4 vCPUs (AMD EPYC).", "r²SCAN single point (8 atoms, 720 k-points): 28 s on 4 vCPUs (AMD EPYC).", "Together these used 9.7 vCPU-minutes."]}}